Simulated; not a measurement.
{"formula": "Ag2Rh3O8", "space_group": "C2/m", "property": "magnetic ground state among collinear orders", "method": {"name": "r²SCAN", "program": "dft", "known_error": "On oxides and halides that come out as metals without a U in our tests, it told rightly whether a magnet has a net moment or is an antiferromagnet in 25 of 44, and gave moments to 32 of 38 that have no magnetic order. Its competing phases and elements may have used any of our builds. Put on one zero, their energies agreed within 0.13 meV per atom in nine of ten, but about one magnetic run in fifty ended in another state."}, "notes": ["The moments are spins alone, and a site's is that within a sphere whose radius is about 0.4 of its atom's shortest bond. That holds only a third to three quarters of a 4d or 5d ion's spin.", "A label such as Rh2 counts that element's sites, in the structure's order.", "Without a U, r²SCAN can turn an insulating oxide or halide with moments into a metal.", "r²SCAN can give a metal moments that are too large, or that the real one lacks, and can choose the wrong order."], "caution": "Some of these results are doubtful; see the notes after them.", "values": {"magnetic_order": "antiferromagnetic", "kind_of_order_is_decided_in_this_method": true, "net_moment_μB_per_formula_unit": 0.0, "site_moments_μB": {"Ag": [0.05, -0.05], "Rh2": [0.48, -0.48], "O1": [0.09, -0.09], "O2": [0.26, -0.26], "O3": [0.07, -0.07]}, "list_of_orders": [{"order": "the ground state's order (spins opposed in none of the Rh2–Rh2 pairs at 2.97 Å, none at 5.17 Å and all at 5.24 Å)", "energy_meV_per_magnetic_atom": -44}, {"order": "spins opposed in none of the Rh2–Rh2 pairs at 2.97 Å, all at 5.17 Å and all at 5.24 Å", "energy_meV_per_magnetic_atom": -39}, {"order": "spins opposed in all of the Rh2–Rh2 pairs at 2.97 Å, half at 5.17 Å and none at 5.24 Å (0.2 μB on only 1/3 of the Rh)", "energy_meV_per_magnetic_atom": -6.4}, {"order": "parallel spins (0.2 μB on only 2/3 of the Rh)", "energy_meV_per_magnetic_atom": 0}]}, "structure": {"cell": {"a": 10.346, "b": 6.093, "c": 5.239, "beta": 102.54}, "sites": [["Ag", "4i", 0.2941, 0, 0.9123], ["Rh", "2a", 0, 0, 0], ["Rh", "4h", 0, 0.2559, 0.5], ["O", "4i", 0.0947, 0, 0.3754], ["O", "4i", 0.3929, 0, 0.5733], ["O", "8j", 0.1057, 0.2224, 0.8566]], "relaxed_in": "r²SCAN", "starting_structure": "a calculated one from the Alexandria database"}, "ground_state": {"method": "r²SCAN", "program": "dft", "energy_above_hull_meV_per_atom": 95}, "notes_on_the_results": {"notes": ["By their coarse meshes of k-points, the list's energies can be several meV off.", "Spins are parallel out to 5.17 Å, and opposed in all of the Rh2–Rh2 pairs at 5.24 Å and in none at 6.00 Å. The spins form alternating (001) layers, 5.1 Å apart.", "This is the lowest state found from 23 collinear starts. The list's distances and energies, per magnetic atom, are from rougher runs with fewer k-points, on one structure close to the final one. With the two compared states relaxed and with the full k-points, this state lies 40 meV per magnetic atom below parallel spins. The list leaves out further states, from +1.0 up. The atoms that count as magnetic here are 2/3 of the Rh.", "The ground state leaves out spin–orbit coupling, which is strong on Rh, and can change or remove the moments, and with them the order and any gap."]}}